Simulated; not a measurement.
{"formula": "Fe7C3", "space_group": "Pnma", "property": "the elastic constants, and the bulk, shear and Young's moduli", "method": {"name": "small strains, starting from the crystal as relaxed in r²SCAN", "program": "our DFT code", "run_in": "r²SCAN", "as_run": ["Our DFT code strained the relaxed crystal, in r²SCAN."], "in_general": "The cell is strained slightly along each independent direction, its atoms are relaxed, and the elastic constants are read from the stresses, in the ground state's own method and magnetic order. The moduli are Hill's means for a dense polycrystal at 0 K. They say how a perfect crystal gives at first, and nothing of when it yields or breaks. Our DFT code, VASP or ABINIT gives the forces and stresses, and our own scripts fit the constants to them. Outside our DFT code they also relax the atoms, and they correct VASP's stress for its cutoff."}, "notes": ["Our DFT code strained the relaxed crystal, in r²SCAN."], "caution": "Some of these results are doubtful; see the notes after them.", "structure": {"cell": {"a": 4.502, "b": 6.856, "c": 11.815}, "sites": [["Fe", "4c", 0.0767, 0.25, 0.1271], ["Fe", "4c", 0.2521, 0.25, 0.9164], ["Fe", "4c", 0.2543, 0.25, 0.7042], ["Fe", "8d", 0.0727, 0.066, 0.3109], ["Fe", "8d", 0.25, 0.5657, 0.0208], ["C", "4c", 0.472, 0.25, 0.0633], ["C", "8d", 0.0305, 0.0274, 0.8447]], "relaxed_in": "r²SCAN", "starting_structure": "a calculated one from the Materials Project"}, "values": {"bulk_modulus_in_GPa": 244, "shear_modulus_in_GPa": 90, "Young's_modulus_in_GPa": 240}, "notes_on_the_results": {"notes": ["Elastic constants in GPa (atoms relaxed under strains of about 2%, x along a and y in the plane of a and b): C₁₁ = 363, C₁₂ = 173, C₁₃ = 174, C₂₂ = 386, C₂₃ = 182, C₃₃ = 392, C₄₄ = 98.2, C₅₅ = 87.4, C₆₆ = 66.0.", "A polycrystal, by Hill's mean: bulk modulus 244 GPa, shear modulus 89.9 GPa, Young's modulus 240 GPa, Poisson's ratio 0.34.", "A strain moves atoms by up to 0.07 Å, so a constant may depend on the strain's size."]}, "run_times": {"this_calculation": ["Our DFT code, r²SCAN relaxation in a fixed cell for the elastic constants, 7 runs (40 atoms, 280 k-points, spin-polarised): from 14 min (3 steps) to 43 min (7 steps) on 16 vCPUs, summing to 3.2 h.", "Our DFT code, r²SCAN single point for the elastic constants (40 atoms, 280 k-points, spin-polarised): 5.6 min on 16 vCPUs (Intel Xeon).", "Together these used 53 vCPU-hours."]}}